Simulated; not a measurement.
{"formula": "Ta4AuSiC2", "space_group": "P-6m2", "property": "electric field gradients and quadrupole couplings", "method": {"name": "r²SCAN", "program": "dft", "known_error": "These runs use's own PAW data, which differ from the ground state's."}, "notes": ["The gradients are for atoms at rest. Vzz is the tensor's principal value of largest size. A coupling is the size of eQVzz/h, for the isotope's tabulated quadrupole moment Q (Stone, IAEA, INDC(NDS)-0833, 2021). A site's number counts its element's sites in the structure's order.", "Spin–orbit coupling is left out, which can move the gradients at and beside Ta and Au. In our tests it moved some heavy elements' by next to nothing, and Bi's in Bi₂Se₃ by over half."], "caution": "Some of these results are doubtful; see the notes after them.", "values": {"sites": {"Ta1": {"Vzz_1e21_V_per_m2": 0.19, "asymmetry": 0.0, "isotope": "181Ta", "quadrupole_coupling_size_MHz": 14.5, "highest_NQR_line_MHz": 3.11}, "Ta2": {"Vzz_1e21_V_per_m2": 6.38, "asymmetry": 0.0, "isotope": "181Ta", "quadrupole_coupling_size_MHz": 489, "highest_NQR_line_MHz": 105}, "Au": {"Vzz_1e21_V_per_m2": -42.9, "asymmetry": 0.0, "Vzz_axis": "along c", "isotope": "197Au", "quadrupole_coupling_size_MHz": 567, "highest_NQR_line_MHz": 284}, "Si": {"Vzz_1e21_V_per_m2": -4.39, "asymmetry": 0.0}, "C": {"Vzz_1e21_V_per_m2": -0.06, "asymmetry": 0.0}}}, "structure": {"cell": {"a": 3.201, "c": 12.862}, "sites": [["Ta", "2g", 0, 0, 0.3545], ["Ta", "2h", "1/3", "2/3", 0.1717], ["Au", "1a", 0, 0, 0], ["Si", "1d", "1/3", "2/3", 0.5], ["C", "2i", "2/3", "1/3", 0.2602]], "relaxed_in": "r²SCAN", "starting_structure": "a calculated one from the Open Quantum Materials Database"}, "ground_state": {"method": "r²SCAN", "program": "dft", "energy_above_hull_meV_per_atom": 91, "magnetic_order": "none"}, "notes_on_the_results": {"notes": ["By Löwdin's projections in the DFT code, Au's d orbitals hold 9.53 electrons, and dxy + dx²−y² − (dxz + dyz)/2 − dz² is +0.09, with z along the axis of Vzz. These counts move charge from anions to cations, so they compare only between sites with like neighbours, and to about 0.03 electron. A positive imbalance makes Vzz more positive, but uneven p orbitals, which aren't counted, often outweigh it.", "The gradient at Au is less sure than the known error says. Those of linear gold(I) were 11 to 38% too small, and those of square-planar gold(III) up to 1.9 mm/s off, most of all where the measured one is near zero.", "At Ta1, Ta2, Si and C, a coarser mesh of k-points may change the gradient by up to a quarter, or by 0.04 × 10²¹ V/m² where it is small."]}, "run_times": {"this_property": ["r²SCAN single point with electric field gradients (8 atoms, 4,375 k-points): 2.6 min on 4 vCPUs (Intel Xeon).", "r²SCAN single point with electric field gradients on a coarser k-mesh as a check (8 atoms, 2,000 k-points): 59 s on 4 vCPUs (Intel Xeon).", "r²SCAN single point (8 atoms, 900 k-points): 32 s on 4 vCPUs (Intel Xeon).", "Together these used 16 vCPU-minutes."]}}